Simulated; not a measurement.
{"formula": "AgGaTe2", "space_group": "I-42d", "property": "relaxed structure and ground state", "method": {"name": "B3LYP", "program": "dft", "in_general": "The crystal is relaxed with density functional theory in a plane-wave PAW code, using B3LYP, a hybrid functional that was fitted to molecules, with a fifth of exact exchange, with spin. DFT starts from a learned potential's guess (PET-MAD or PET-OMat) where that lies near the starting structure, and from the starting structure too where the guess goes far. A few collinear magnetic orders are tried wherever a moment survives, and the relaxation keeps the starting symmetry unless such an order lowers it. All this is at 0 K, for perfectly ordered crystals, without zero-point energy, spin–orbit coupling, a Hubbard U or long-range dispersion forces. Here r²SCAN relaxes each crystal first and searches its magnetic orders. B3LYP then relaxes it again on a coarser k-mesh, and its energy is corrected to the usual mesh by the change that r²SCAN shows between the two. In HSE06, where we tested it, that leaves an error of about 2 meV per atom in an insulator, and up to 20 in a metal. Where both functionals give a crystal no moments and a gap of over 0.15 eV, and r²SCAN shows that the coarser mesh displaces its structure, that is corrected in the same way.", "caveats": ["Spin–orbit coupling, which is left out, may narrow this gap. In our tests on 257 tellurides, pooled over methods from PBE and r²SCAN to hybrids and G₀W₀, it took 0.2 eV off the gap in the median, and up to 0.6."]}, "values": {"volume_Å3_per_atom": 32.7, "density_g_per_cm3": 5.49, "formation_energy_eV_per_atom": -0.438, "band_gap_eV": 1.16, "least_direct_gap_eV": 1.16, "magnetic_order": "none"}, "structure": {"cell": {"a": 6.504, "c": 12.371}, "sites": [["Ag", "4a", 0, 0, 0], ["Ga", "4b", 0, 0, 0.5], ["Te", "8d", 0.2731, 0.25, 0.125]], "relaxed_in": "B3LYP", "starting_structure": "a measured one from the Crystallography Open Database", "before_relaxation": {"space_group": "I-42d", "cell": {"a": 6.288, "c": 11.94}, "sites": [["Ag", "4a", 0, 0, 0], ["Ga", "4b", 0, 0, 0.5], ["Te", "8d", 0.26, 0.25, 0.125]]}}, "measured": ["Measured at an unlisted temperature: a = 6.288 Å and c = 11.940 Å (Hahn et al., Zeitschrift für anorganische und allgemeine Chemie, 1953; COD 1509354). The relaxed volume is 10.8% larger. In the measured cell, the relaxed fractional coordinates put every atom within 0.09 Å of its measured place."], "notes_on_the_results": {"notes": ["Relaxed AgGaTe₂: space group I-42d, 8 atoms in the primitive cell, 32.70 Å³ per atom, 5.49 g/cm³", "Neighbours: Ag has 4 Te at 2.86 Å [AgTe₄ tetrahedron, angles 107 to 115°]. Ga has 4 Te at 2.69 Å [GaTe₄ tetrahedron]. Te has 2 Ga at 2.69 Å and 2 Ag at 2.86 Å.", "Formation energy: −0.438 eV per atom, from fcc Ag (space group Fm-3m), α-Ga (space group Cmce) and trigonal Te (space group P3_121).", "Magnetism: no moments. No lower state with moments came from a search in r²SCAN, or from a start with high spins in B3LYP.", "r²SCAN had relaxed the crystal to 30.70 Å³ per atom.", "Band gap (B3LYP): 1.16 eV, direct, at Γ. Spin–orbit coupling, which is left out, may narrow this gap. In our tests on 257 tellurides, pooled over methods from PBE and r²SCAN to hybrids and G₀W₀, it took 0.2 eV off the gap in the median, and up to 0.6. On this structure r²SCAN's gap is 0.56 eV, and direct."]}, "run_times": {"this_calculation": ["r²SCAN single point, 5 runs (8 atoms): from 5 s (32 k-points) to 37 s (36 k-points, spin-polarised) on 4 vCPUs, summing to 89 s.", "r²SCAN relaxation (8 atoms, 75 k-points, 4 steps): 29 s on 4 vCPUs (Intel Xeon 6975P-C).", "B3LYP single point, 5 runs (8 atoms): from 24 s (32 k-points) to 98 s (32 k-points, spin-polarised) on 16 vCPUs, summing to 4.1 min.", "PBEsol+U single point (8 atoms, 16 k-points, spin-polarised): 6 s on 4 vCPUs (Intel Xeon 6975P-C).", "B3LYP relaxation (8 atoms, 32 k-points, 5 steps): 2.3 min on 16 vCPUs (AMD EPYC).", "r²SCAN single point with band energies, 2 runs (8 atoms, 5×5×5 k-mesh): 8 s (bands at 3 k-points) and 22 s (bands at 61 k-points) on 4 vCPUs (AMD EPYC).", "Together these used 1.9 vCPU-hours."]}}